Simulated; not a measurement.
{"formula": "OsB2", "space_group": "Pmmn", "property": "the elastic constants, and the bulk, shear and Young's moduli", "method": {"name": "small strains, starting from the crystal as relaxed in vdW-DF-cx", "program": "VASP 6.6.1", "run_in": "vdW-DF-cx", "as_run": ["VASP strained the relaxed crystal, in vdW-DF-cx."], "in_general": "The cell is strained slightly along each independent direction, its atoms are relaxed, and the elastic constants are read from the stresses, in the ground state's own method and magnetic order. The moduli are Hill's means for a dense polycrystal at 0 K. They say how a perfect crystal gives at first, and nothing of when it yields or breaks. Our DFT code, VASP or ABINIT gives the forces and stresses, and our own scripts fit the constants to them. Outside our DFT code they also relax the atoms, and they correct VASP's stress for its cutoff."}, "notes": ["VASP strained the relaxed crystal, in vdW-DF-cx."], "caution": "Some of these results are doubtful; see the notes after them.", "structure": {"origin_choice": 2, "cell": {"a": 2.871, "b": 4.689, "c": 4.081}, "sites": [["Os", "2a", 0.25, 0.25, 0.1541], ["B", "4e", 0.25, 0.056, 0.6392]], "relaxed_in": "vdW-DF-cx", "starting_structure": "a measured one from the Crystallography Open Database"}, "values": {"bulk_modulus_in_GPa": 320, "shear_modulus_in_GPa": 165, "Young's_modulus_in_GPa": 423}, "notes_on_the_results": {"notes": ["Elastic constants in GPa (atoms relaxed under strains of about 2%, x along a and y in the plane of a and b): C₁₁ = 551, C₁₂ = 183, C₁₃ = 129, C₂₂ = 576, C₂₃ = 190, C₃₃ = 776, C₄₄ = 196, C₅₅ = 67.2, C₆₆ = 192.", "A polycrystal, by Hill's mean: bulk modulus 320 GPa, shear modulus 165 GPa, Young's modulus 423 GPa, Poisson's ratio 0.28.", "A strain moves atoms by up to 0.06 Å, so a constant may depend on the strain's size."]}, "run_times": {"this_calculation": ["The learned potential PET-OMat, finite-difference Hessian to precondition DFT's relaxation, 7 runs (6 atoms): 10 to 11 s each on 4 vCPUs (AMD EPYC), summing to 76 s.", "VASP, vdW-DF-cx relaxation in a fixed cell for the elastic constants, 7 runs (6 atoms, 5,865 k-points): from 3.1 min (2 steps) to 19 min (5 steps) on 16 vCPUs, summing to 1.7 h.", "VASP, vdW-DF-cx single point for the elastic constants (6 atoms, 5,865 k-points): 3.1 min on 16 vCPUs (Intel Xeon).", "Together these used 28 vCPU-hours."]}}